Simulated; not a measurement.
{"formula": "V2OF4", "space_group": "C2/c", "property": "band gap and magnetic moments under pressure", "method": {"name": "r²SCAN+U (U = 1 eV on V), from cells of slightly less and more volume with the shape and atoms relaxed, at 0 K", "program": "dft", "known_error": "In our tests of r²SCAN on nine mostly stiff crystals without moments, the gap's dE/d ln V was on average 1.0 eV from the measured one and its dE/dP 7 meV per GPa, though a soft crystal's error per GPa can be many times that, and those tests say nothing of a magnet's slopes."}, "notes": ["The remaining notes are on the crystal's structure and ground state.", "In our tests on five chlorides and bromides, the gap in r²SCAN with a U was up to 1.5 eV too narrow. We have tested no fluoride, whose gap may be several eV too narrow.", "r²SCAN+U can choose the wrong magnetic order, or give one to a crystal that really has none."], "caution": "Some of these results are doubtful; see the notes after them.", "structure": {"cell": {"a": 12.613, "b": 4.823, "c": 5.559, "beta": 104.22}, "sites": [["V", "8f", 0.136, 0.2429, 0.281], ["O", "4e", 0, 0.1367, 0.25], ["F", "8f", 0.1136, 0.4162, 0.9532], ["F", "8f", 0.2022, 0.0826, 0.631]], "relaxed_in": "r²SCAN+U (U = 1 eV on V)", "starting_structure": "a calculated one from the Alexandria database"}, "values": {"gap_slope_with_pressure_meV_per_GPa": 3.1, "gap_slope_with_log_volume_eV": -0.25, "least_direct_gap_slope_with_log_volume_eV": -0.28, "log_moment_slope_with_log_volume": 0.17, "hydrostatic_bulk_modulus_GPa": 80.7}, "ground_state": {"method": "r²SCAN+U", "program": "dft", "energy_above_hull_meV_per_atom": 68, "band_gap_eV": 1.4, "magnetic_order": "antiferromagnetic"}, "notes_on_the_results": {"notes": ["With 2% less and more volume (steps of 0.02 in ln V), and the shape and atoms relaxed, in the same magnetic order, the pressure changes by +1.68 and −1.54 GPa, which is a bulk modulus of 80.7 GPa. Each 1% of volume changes a by 0.10%, b by 0.44% and c by 0.35%, and the angles too.", "The r²SCAN+U gap changes by +4 meV when squeezed and by −6 meV when stretched, so dE/d ln V is −0.25 eV and dE/dP is 3.1 meV per GPa.", "The least direct gap changes by +3 meV when squeezed and by −8 meV when stretched, so its dE/d ln V is −0.28 eV and its dE/dP is 3.5 meV per GPa. The two sides differ, so that slope is rough.", "The integral of the spin density's size, which is 0.66 μB per atom, changes by −0.32% when squeezed and by +0.34% when stretched, so d ln m/d ln V is 0.17.", "A slope of under 1 eV in the volume is within the method's error, so even its sign is unsure."]}, "run_times": {"this_property": ["r²SCAN+U relaxation in a fixed cell, 9 runs (28 atoms, 140 k-points, spin-polarised): from 49 s (1 step) to 1.8 min (4 steps) on 16 vCPUs, summing to 11 min.", "r²SCAN+U single point with band energies, 3 runs (28 atoms, 140 k-points, spin-polarised): from 32 s (bands at 85 k-points) to 43 s (bands at 84 k-points) on 16 vCPUs, summing to 1.8 min.", "Together these used 3.5 vCPU-hours."]}}